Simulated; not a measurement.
{"step": "CH3NCH2* → CH2NCH2* + H*", "face": "δ-Ni₂Si(100)", "about": "Part of a network of reactions for the thermal atomic layer deposition of Ni2Si on itself. The slab was cut from the crystal at rev-vdW-DF2's lattice (a = 5.016, b = 3.715, c = 7.040 Å), and is 6.9 Å thick, with its lowest 44% of atoms held and Ni outermost. In rev-vdW-DF2 it had the lowest surface energy, by only 1 to 3%, of 57 endings of 9 low-index faces that aren't polar, each in its smallest cell, at chemical potentials midway between those of the film's equilibria with its two neighbouring solids. In rev-vdW-DF2's tests of this slab with Cl, CO and an adatom, a finer k-mesh than the energies' moved an energy of adsorption by up to 0.007 eV (0.5%), a wider cell (where the site was the same) by 0.009 eV (0.7%), and more held layers by 0.07 eV (5.0%), where the percentages are of those energies' mean size. The film is taken to be this form of the crystal, though it may grow in another, or be amorphous.", "method": "Plane-wave PAW DFT in our DFT code. rev-vdW-DF2 made the structures and vibrations, from starts that learned potentials proposed, and r²SCAN+rVV10, optB88-vdW and RPBE are single points on those structures. optB88-vdW is close kin to rev-vdW-DF2, so their agreement shows little, and RPBE has no dispersion, so it binds large fragments too weakly. A star marks what is adsorbed. Each fragment is alone in its cell on a clean face, where a film that grows is crowded and rough. Energies are electronic, with no zero-point energy unless they say so. The slab is Ni48Si24, with its lowest 32 atoms held, in a cell of 1.05 nm² by 25 Å, with a dipole correction. Its k-mesh is 2×2 shifted for structures and 3×3 for energies, which are extrapolated from a Gaussian smearing of 0.2 eV. Each energy had a search for lower electronic states. rev-vdW-DF2's also tested for a magnet, and the other methods have spin only where it found one. Wavenumbers are with the slab held still, so by the reduced mass the stretch of a bond to one of its atoms is too low, by up to about half where that atom is much the lighter. Reactants and products are each at their lowest found, and apart, from runs that aren't among those timed here. Free molecules and solids were relaxed in rev-vdW-DF2 too, in cells and meshes of their own, and each method has one cutoff for them and the slab. Atoms count as bonded within 1.22 times the sum of their covalent radii plus 0.1 Å, and hollows of different stacking aren't told apart.", "search": "The learned potential PET-MAD began 18 scans and 40 guesses with the bonds half made, and refined the lowest, which it also tried at 24 other places. Another learned potential climbed from 32 copies of the lowest tops. DFT tried 3 of the lowest paths, and a lower one may exist. Moves between sites and conformers are taken to be faster than the step. One calculator jumped between all these structures, which is the likely cause of any warning on its trajectory's energy.", "known_errors": ["Against 15 barriers of small molecules on Ru, Rh, Ir and NiAl, derived from measurements (three are those of functionals that match molecular beams, one of them RPBE), the mean absolute error was 0.41 eV (46% of the mean size) in rev-vdW-DF2, 0.50 (55%) in r²SCAN+rVV10, 0.35 (39%) in optB88-vdW and 0.16 (18%) in RPBE. On average rev-vdW-DF2 put the 7 from the gas 0.56 eV (77%) too low, the 5 splittings on the surface 0.29 eV (31%) too low and the 3 recombinations 0.28 eV (22%) too high. In rev-vdW-DF2, 29 differences between them of over 0.2 eV (0.87 on average) were 58% off, and 86% had the right sign. So rev-vdW-DF2 missed our pass mark (0.2 eV and 25%, with differences under 50% off and 85% right in sign). RPBE met it. Trends between faces are barely tested. No measured case had a halogen, a precursor or a large ligand, or was on Mo or a silicide.", "A random 162 steps were searched again on PET-MAD alone, about three times as hard and from another seed. In rev-vdW-DF2 its top was over 0.1 eV lower (about 14% of a typical barrier) in 24, and that much higher in 11. Only 10 of the lower ones were converged saddles that lead to the products, and those were at most 0.5 eV lower.", "As a test of the program alone, VASP made r²SCAN+rVV10 single points on the same structures for 1099 steps of smaller fragments without spin. Its barriers differed from our DFT code's by a mean 0.004 eV (0.6% of their mean size), and by at most 0.03."], "outcome": "The top is a saddle that was converged on DFT's forces, with a negative curvature along its mode. DFT relaxations from its two sides gave the structures before and after it. Those could stop at 0.05 eV/Å, so either may be a shelf and no true minimum.", "top_above_the_reactants_eV": {"rev-vdW-DF2": 0.65, "r²SCAN+rVV10": 0.66, "optB88-vdW": 0.79, "RPBE": 0.94, "range": "0.29 eV, 38% of their mean size (0.14 eV without RPBE)"}, "top_above_the_free_molecule_eV": {"rev-vdW-DF2": -0.85, "r²SCAN+rVV10": -1.01, "optB88-vdW": -0.73, "RPBE": 0.12, "range": "1.13 eV, 167% of their mean size (0.28 eV without RPBE)", "signs": "differ, but only by RPBE's"}, "reaction_energy_eV": {"rev-vdW-DF2": 0.32, "r²SCAN+rVV10": 0.32, "optB88-vdW": 0.44, "RPBE": 0.61, "range": "0.29 eV, 69% of their mean size (0.12 eV without RPBE)", "signs": "agree"}, "rates": {"about": "By transition-state theory, at kT/h over the highest in free energy of the top and the two sides, with no tunnelling, diffusion or count of equivalent paths. Where two fragments meet, a constant is per site, and is to be multiplied by both coverages. The adsorbate's atoms vibrate harmonically on a rigid slab, with imaginary modes and those under 50 cm⁻¹ raised to that, which understates the entropy of what is loosely bound.", "°C": [200, 300, 400], "forward": {"rev-vdW-DF2_zero_point_change_to_the_top_eV": -0.19, "rev-vdW-DF2_prefactor_over_the_top_at_300_°C_per_s": "2.6e+11", "log10_rate_constant_per_s": {"rev-vdW-DF2": [6.4, 7.3, 7.9], "r²SCAN+rVV10": [6.4, 7.3, 7.9], "optB88-vdW": [4.9, 6.1, 6.9], "RPBE": [3.3, 4.8, 5.8], "range": [3.1, 2.5, 2.1], "range_without_RPBE": [1.5, 1.2, 1.0]}}, "backward": {"rev-vdW-DF2_zero_point_change_to_the_top_eV": 0.0, "rev-vdW-DF2_prefactor_over_the_top_at_300_°C_per_s": "5.3e+12", "log10_rate_constant_per_s": {"rev-vdW-DF2": [9.2, 9.8, 10.3], "r²SCAN+rVV10": [9.1, 9.8, 10.2], "optB88-vdW": [9.0, 9.7, 10.1], "RPBE": [9.2, 9.8, 10.3], "range": [0.2, 0.1, 0.2], "range_without_RPBE": [0.2, 0.1, 0.2]}}, "from_the_gas": {"about": "Of an ideal gas that is trapped at every collision, and then either leaves or takes this step, on 15 sites a nm².", "collisions_per_site_and_s_at_10_Pa": [12000.0, 11000.0, 10000.0], "log10_chance_per_collision": {"rev-vdW-DF2": [0.0, 0.0, 0.0], "r²SCAN+rVV10": [0.0, 0.0, 0.0], "optB88-vdW": [0.0, 0.0, 0.0], "RPBE": [-5.4, -5.3, -5.2], "range": [5.4, 5.3, 5.2], "range_without_RPBE": [0.0, 0.0, 0.0]}}}, "in_rev-vdW-DF2": {"apart": {"CH3NCH2*": "N to 1 Ni", "CH2NCH2*": "C to 1 Ni (×2); N to 1 Ni", "H*": "H to 2 Ni"}, "along_the_path": {"before": {"eV_against_the_top_on_the_structures_mesh": -0.35, "parting_C5–H7_Å": 1.12, "bonded": "C to 1 Ni; N to 1 Ni"}, "top": {"eV_against_the_top_on_the_structures_mesh": 0.0, "parting_C5–H7_Å": 1.54, "bonded": "C to 1 Ni (×2); N to 1 Ni; H to 1 Ni"}, "after": {"eV_against_the_top_on_the_structures_mesh": -0.31, "parting_C5–H7_Å": 2.46, "bonded": "C to 1 Ni (×2); N to 1 Ni; H to 2 Ni"}}, "at_the_top": {"bonds_to_the_slab_Å": {"C1–Ni(s)": [2.06], "N4–Ni(s)": [1.93], "C5–Ni(s)": [2.34], "H7–Ni(s)": [1.63]}, "own_bonds_Å": {"C1–H2": 1.1, "C1–H3": 1.1, "C1–N4": 1.39, "N4–C5": 1.38, "C5–H6": 1.1, "C5–H8": 1.1}, "bader_charge_e": -0.37, "bader_charges_e": {"C1": 0.26, "H2": 0.05, "H3": 0.03, "N4": -1.05, "C5": 0.33, "H6": 0.06, "H7": -0.09, "H8": 0.05}, "work_function_eV": {"clean": 4.95, "with_it": 4.5}, "d_band_centre_of_the_bonded_atoms_when_clean_eV": -1.43, "largest_move_of_a_slab_atom_Å": 0.56, "wavenumbers_cm-1": "839i 122 157 199 282 343 429 551 620 699 745 886 1016 1032 1094 1211 1270 1404 1425 1459 2935 2952 3030 3033", "structure_Å": "C1 0.00 0.00 1.61; H2 0.82 -0.63 1.98; H3 0.01 1.04 1.98; N4 -1.24 -0.64 1.59; C5 -2.34 0.13 1.91; H6 -3.27 -0.44 2.01; H7 -2.43 1.27 0.86; H8 -2.18 0.89 2.69; Ni(s) 0.55 -0.05 -0.37; Ni(s) -1.19 -1.82 0.07; Ni(s) -3.68 0.59 0.05"}}, "notes": ["No barrier was sought between the gas and its adsorbed state."], "run_times": ["a search for a fragment's poses with the learned potential PET-MAD (80 atoms): 356 s on 16 vCPUs (AMD EPYC).", "a search for a step's saddles with the learned potential PET-MAD (80 atoms): 630 s on 16 vCPUs (AMD EPYC).", "rev-vdW-DF2 search for a saddle and its ends in our DFT code, with the learned potential PET-MAD choosing the steps (80 atoms): 1,084 s on 16 vCPUs (Intel Xeon).", "rev-vdW-DF2 relaxation of a slab in our DFT code (72 atoms): 23 s on 16 vCPUs (AMD EPYC).", "rev-vdW-DF2 single point on a slab in our DFT code, with a search for lower electronic states, 3 runs (72 to 80 atoms): 17 to 920 s each on 16 vCPUs (AMD EPYC, Intel Xeon).", "r²SCAN+rVV10 single point on a slab in our DFT code, with a search for lower electronic states, 2 runs (72 to 80 atoms): 100 to 136 s each on 16 vCPUs (AMD EPYC).", "optB88-vdW single point on a slab in our DFT code, with a search for lower electronic states, 2 runs (72 to 80 atoms): 37 to 56 s each on 16 vCPUs (AMD EPYC).", "RPBE single point on a slab in our DFT code, with a search for lower electronic states, 2 runs (72 to 80 atoms): 30 to 218 s each on 16 vCPUs (AMD EPYC, Intel Xeon).", "searches for saddles and their ends with a learned potential, and not DFT (80 atoms): 17 s on one shared H100.", "rev-vdW-DF2 force constants of an adsorbate by finite differences in our DFT code, 2 runs (80 atoms): 428 to 481 s each on 16 vCPUs (Intel Xeon)."]}